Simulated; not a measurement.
{"formula": "Pt3SnBi5", "space_group": "P2/m", "property": "Mössbauer parameters", "of": {"nucleus": "119Sn"}, "method": {"name": "r²SCAN+rVV10", "program": "dft", "known_error": "In our tests its isomer shifts missed 27 measured ones by 0.12 mm/s on average, and its splittings were typically a quarter off, and too large for tin(II)."}, "notes": ["The parameters are for atoms at rest. Velocities are for the γ ray of 23.87 keV. The splitting has the sign of eQVzz, for the excited level's tabulated quadrupole moment Q of −132 mb (Stone, IAEA, INDC(NDS)-0833, 2021).", "The isomer shift is against CaSnO₃ or SnO₂, from the density at the nucleus by a straight line that is fitted to the measured shifts of 27 sites. How well it ranks similar crystals hasn't been tested.", "Spin–orbit coupling is left out, which can move the gradients at and beside Pt, Sn and Bi. In our tests it moved some heavy elements' by next to nothing, and Bi's in Bi₂Se₃ by over half."], "structure": {"cell": {"a": 6.794, "b": 4.082, "c": 16.766, "beta": 90.36}, "sites": [["Pt", "1a", 0, 0, 0], ["Pt", "1h", 0.5, 0.5, 0.5], ["Pt", "2m", 0.0055, 0, 0.6668], ["Pt", "2n", 0.4932, 0.5, 0.829], ["Sn", "2m", 0.3563, 0, 0.7386], ["Bi", "2m", 0.3653, 0, 0.0723], ["Bi", "2m", 0.3703, 0, 0.4007], ["Bi", "2n", 0.1339, 0.5, 0.903], ["Bi", "2n", 0.1398, 0.5, 0.5712], ["Bi", "2n", 0.1415, 0.5, 0.24]], "relaxed_in": "r²SCAN+rVV10", "starting_structure": "a calculated one from the Alexandria database"}, "values": {"sites": {"Sn": {"isomer_shift_mm_per_s": 2.09, "quadrupole_splitting_mm_per_s": 1.03, "Vzz_1e21_V_per_m2": -11.3, "asymmetry": 0.77, "Vzz_axis": "towards a neighbouring Pt"}}}, "ground_state": {"method": "r²SCAN+rVV10", "program": "dft", "energy_above_hull_meV_per_atom": 16, "magnetic_order": "none"}, "notes_on_the_results": {"notes": ["By Löwdin's projections, Sn's valence shell holds 1.58 s and 2.52 p electrons, of which the p orbital along the axis of Vzz holds 0.92 electrons, and the two across it 0.80 each on average. These counts move charge from anions to cations, so they compare only between sites with like neighbours, and to about 0.03 electron. In our tests an imbalance of under 0.2 electron followed the gradient poorly. In a few test crystals an s electron was worth about +3.6 mm/s of shift, and a p electron −0.4."]}, "run_times": {"this_property": ["r²SCAN+rVV10 single point with electric field gradients, 2 runs (18 atoms): 27 s (192 k-points) and 57 s (400 k-points) on 16 vCPUs (Intel Xeon).", "r²SCAN+rVV10 single point (18 atoms, 192 k-points): 32 s on 16 vCPUs (Intel Xeon).", "Together these used 31 vCPU-minutes."]}}